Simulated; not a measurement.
{"formula": "Ti2Fe2RhIrGa2", "space_group": "P-4m2", "property": "magnetic moments under pressure", "method": {"name": "r²SCAN, from cells of slightly less and more volume with the shape and atoms relaxed, at 0 K", "program": "dft", "known_error": "In our tests of r²SCAN on three strongly magnetic metals, the net moment's fall with pressure was within 12% of the measured one in two of them, but three times too small in YFe₂, and in 29 crystals whose d ln m/d ln V was 1 or more, another meta-GGA found no magnetic order in half, and typically differed by a factor of two in the rest."}, "notes": ["The values leave out spin–orbit coupling.", "The remaining notes are on the crystal's structure and ground state.", "r²SCAN puts the magnetic metals Cr, Fe and Co too low in energy beside many of their compounds, so one that has been made can seem unstable, most of all where that element is among its competing phases."], "caution": "Some of these results are doubtful; see the notes after them.", "structure": {"cell": {"a": 4.205, "c": 5.947}, "sites": [["Ti", "2g", 0, 0.5, 0.2492], ["Fe", "1a", 0, 0, 0], ["Fe", "1c", 0.5, 0.5, 0.5], ["Rh", "1b", 0.5, 0.5, 0], ["Ir", "1d", 0, 0, 0.5], ["Ga", "2g", 0, 0.5, 0.7525]], "relaxed_in": "r²SCAN", "starting_structure": "a calculated one from the Open Quantum Materials Database"}, "values": {"log_moment_slope_with_log_volume": 9.7, "hydrostatic_bulk_modulus_GPa": 211}, "ground_state": {"method": "r²SCAN", "program": "dft", "energy_above_hull_meV_per_atom": 50, "magnetic_order": "antiferromagnetic"}, "notes_on_the_results": {"notes": ["With 2% less and more volume (steps of 0.02 in ln V), and the shape and atoms relaxed, in the same magnetic order, the pressure changes by +4.41 and −4.03 GPa, which is a bulk modulus of 211 GPa. Each 1% of volume changes a by 0.33% and c by 0.34%.", "The integral of the spin density's size, which is 0.14 μB per atom, changes by −20.95% when squeezed and by +17.85% when stretched, so d ln m/d ln V is 9.70.", "Its elastic constants didn't settle whether the structure is mechanically stable, and these results are for it with its symmetry kept.", "The remaining notes are on the crystal's structure and ground state.", "Only some starts reach its moments, and DFT often gives such a metal moments that the real one lacks, so this one's may not be real."]}, "run_times": {"this_property": ["r²SCAN relaxation in a fixed cell, 7 runs (16 atoms, 432 k-points, spin-polarised): from 62 s (1 step) to 2.5 min (4 steps) on 16 vCPUs (AMD EPYC), summing to 11 min."]}}